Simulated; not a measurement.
{"formula": "C8H2O4Br4", "space_group": "C2/m", "property": "Bader charges", "method": {"name": "r²SCAN+rVV10, with Bader's analysis of the density", "program": "our DFT code", "known_error": "In our tests on over 100 crystals, our DFT code's and VASP's mean charges of an element differed by 0.01 e in the median, and by about 0.3 e at most, in perchlorates, where our DFT code's match a calculation with all the electrons."}, "notes": ["Sites are numbered by element in the order of the structure's list, and are given only where an element's atoms differ by 0.05 e or more.", "A Bader charge is not an oxidation state: in a salt it's usually smaller, and in an alloy it also counts how the atoms share the space.", "Our own script averages the atoms' charges, and gives any maximum of the density on a bond between two like atoms of a non-metal or metalloid to those atoms.", "The remaining notes are on the crystal's structure and ground state.", "In a crystal of molecules, the gap in r²SCAN+rVV10 was typically 35 to 45% narrower than by G₀W₀ in our tests."], "caution": "The crystal's structure or ground state is in some doubt; see the notes after the results.", "structure": {"cell": {"a": 8.073, "b": 11.233, "c": 6.554, "beta": 100.17}, "sites": [["C", "4i", 0.1306, 0, 0.1692], ["C", "4i", 0.2904, 0, 0.3258], ["C", "8j", 0.0643, 0.1077, 0.0863], ["H", "4i", 0.3925, 0, 0.6076], ["O", "4i", 0.275, 0, 0.5212], ["O", "4i", 0.4237, 0, 0.2617], ["Br", "8j", 0.1464, 0.2493, 0.2198]], "relaxed_in": "r²SCAN+rVV10", "starting_structure": "a measured one from the Crystallography Open Database"}, "values": {"mean_charges_e": {"C": 0.44, "H": 0.66, "O": -1.22, "Br": 0.01}, "charges_of_unlike_sites_e": {"C1": 0.07, "C2": 1.73, "C3": -0.02}, "mean_basin_volumes_Å3": {"C": 8.6, "H": 1.4, "O": 17.6, "Br": 34.0}}, "ground_state": {"method": "r²SCAN+rVV10", "program": "our DFT code", "energy_above_hull_meV_per_atom": 213, "magnetic_order": "none"}, "notes_on_the_results": {"notes": ["The basins leave out 5% of the cell, where the density is under 0.001 electrons per bohr³.", "The remaining notes are on the crystal's structure and ground state.", "The crystal's relaxation moved far from the starting structure.", "Its cell's b ends 9% longer than in the measured structure from which it began, which is beyond the usual error."]}, "run_times": {"this_property": ["Our DFT code, r²SCAN+rVV10 single point with Bader charges (18 atoms, 144 k-points): 15 s on 16 vCPUs (AMD EPYC)."]}}